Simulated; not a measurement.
{"formula": "RbErZnS3", "space_group": "Cmcm", "property": "electric field gradients and quadrupole couplings", "method": {"name": "r²SCAN+rVV10", "program": "our DFT code", "known_error": "In our tests on 74 crystals, 83 quadrupole couplings of various elements lay typically 10% from the measured ones, and within 25% four times in five, though small ones can be far off."}, "notes": ["The gradients are for atoms at rest. Vzz is the tensor's principal value of largest size. A coupling is the size of eQVzz/h, for the isotope's tabulated quadrupole moment Q (Stone, IAEA, INDC(NDS)-0833, 2021). A site's number counts its element's sites in the structure's order.", "Any hyperfine field from the 4f moments of Er is left out.", "The remaining notes are on the crystal's structure and ground state.", "Er is calculated as trivalent, with its 4f electrons held in the core, so their moment and levels are left out. Its PAW file is pslibrary's, regenerated with an added f projector that was set by agreement with VASP.", "The gap in r²SCAN+rVV10 is usually too narrow, but the 4f levels that are left out, above all Pr's and Tb's, can really lie inside a wide gap, and make the real one narrower still."], "values": {"sites": {"Rb": {"Vzz_1e21_V_per_m2": 2.29, "asymmetry": 0.31, "isotope": "87Rb", "quadrupole_coupling_size_MHz": 7.41, "highest_NQR_line_MHz": 3.76}, "Er": {"Vzz_1e21_V_per_m2": null}, "Zn": {"Vzz_1e21_V_per_m2": -4.55, "asymmetry": 0.13, "Vzz_axis": "along c", "isotope": "67Zn", "quadrupole_coupling_size_MHz": 13.4, "highest_NQR_line_MHz": 4.01}, "S1": {"Vzz_1e21_V_per_m2": 5.31, "asymmetry": 0.53, "isotope": "33S", "quadrupole_coupling_size_MHz": 8.91, "highest_NQR_line_MHz": 4.66}, "S2": {"Vzz_1e21_V_per_m2": 7.06, "asymmetry": 0.01, "isotope": "33S", "quadrupole_coupling_size_MHz": 11.9, "highest_NQR_line_MHz": 5.93}}}, "structure": {"cell": {"a": 3.939, "b": 14.511, "c": 10.389}, "sites": [["Rb", "4c", 0, 0.2591, 0.25], ["Er", "4a", 0, 0, 0], ["Zn", "4c", 0, 0.5405, 0.25], ["S", "4c", 0, 0.9441, 0.25], ["S", "8f", 0, 0.379, 0.5601]], "relaxed_in": "r²SCAN+rVV10", "starting_structure": "a calculated one, made by putting other elements into a structure from the Materials Project or the Crystallography Open Database and relaxing it with the learned potential PET-OMat"}, "ground_state": {"method": "r²SCAN+rVV10", "program": "our DFT code", "energy_above_hull_meV_per_atom": 2, "magnetic_order_without_4f_moments": "none"}, "notes_on_the_results": {"notes": ["In 10²¹ V/m², Vzz comes out as +7.98 (asymmetry 0.40) at Er. That isn't given as a value, since the 4f electrons are frozen as a round shell, which leaves out their own gradient."]}, "run_times": {"this_property": ["Our DFT code, r²SCAN+rVV10 single point with electric field gradients (12 atoms, 144 k-points): 25 s on 4 vCPUs (Intel Xeon)."]}}